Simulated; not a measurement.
{"material": "amorphous Al₅₄La₄₆ oxynitride with 20% N", "family": "amorphous high-κ oxides", "design": {"base": "Al", "second": "La", "second_percent": 46, "third": null, "third_percent": 0, "fourth": null, "fourth_percent": 0, "nitrogen": 20}, "nominal_atomic_percent": {"Al": 22.85, "La": 19.46, "N": 11.54, "O": 46.15}, "method": "The learned potential PET-MAD-S 1.6 cooled 6 melts of about 98 atoms (starting temperature 3700 to 4100 K) at 82 to 91 K/ps, with its pressure corrected to DFT's, to 45% of their starting temperature, and then to 300 K in a few ps. r²SCAN+rVV10 then relaxed each glass's atoms and volume at 0 K. Springs kept the hot anions from pairing. So fast a quench leaves more disorder than a real glass has, and the composition may really crystallise or unmix. VASP then calculated the cells in r²SCAN+rVV10 at one k-point, without spin. A cell counts as relaxed if no force is over 0.15 eV/Å. A learned potential proposes how the ions follow a strain or a field, and directions in which it slides are pinned. That can leave one cell's modulus a fifth too high. The moduli are Voigt's averages, an upper bound. Neighbours are counted within 1.32 times the cation's usual distance to its three nearest anions, and their means are over the cations. The mean bond length averages each kind of bond's median. The formation energy is from the elements' crystals and molecules, whose runs had their own cutoff and k-meshes, with no correction. The electrons' responses are plain r²SCAN's. The spectrum is of independent electrons on a finer mesh, with the empty bands raised by HSE06's shift. Tauc's line is fitted where α is 30,000 to 200,000 per cm, and no gap is given where it ends well below the cells' lowest transitions. The index is at 633 nm, from ε∞ in a finite field, with that spectrum's dispersion.", "check_against_measurements": {"summary": "Against measurements on dense films and bulk glasses of oxides and oxynitrides, this method's mean error, and its root-mean-square error in a change, were: density 1% low and 5% (45 cases); Young's modulus 18% low and 21% (29 cases); index 1% high and 3% (34 cases); dielectric constant κ 3% low and 37% (76 cases); Tauc gap 13% low and 23% (31 cases, and 1 with no value). Over amorphous materials of all sorts, they were 1% high and 2% for 50 bond lengths, and 1% high and 13% for 53 coordination numbers. No formation energy or thermal conductivity was compared.", "properties": {"density": {"bar": "met", "least_change_taken_as_resolved": "12%"}, "Young's modulus": {"bar": "missed, with an error in a change of 21% (23% among films), against a bar of 11% and 64% for predicting no change", "least_change_taken_as_resolved": "26%"}, "refractive index": {"bar": "missed, with an error in a change of 4.1% among films, against a bar of 3.5% and 19% for predicting no change", "least_change_taken_as_resolved": "7%"}, "dielectric constant κ": {"bar": "missed, with an error in a change of 37% (45% among films), against a bar of 15% and 90% for predicting no change", "least_change_taken_as_resolved": "57%"}, "Tauc gap": {"bar": "missed, with an error in a change of 23%, against a bar of 9% and 39% for predicting no change", "least_change_taken_as_resolved": "26%"}, "mean bond length": {"bar": "missed, with an error in a change of 2.7% among films, against a bar of 2% and 22% for predicting no change", "least_change_taken_as_resolved": "4%"}, "mean coordination number": {"bar": "missed, with an error in a change of 13% (15% among films), against a bar of 10% and 69% for predicting no change", "least_change_taken_as_resolved": "17%"}}}, "known_limit": "In the comparison with measurements, five of nine films with much La or Zr had a calculated κ of 1.6 to 1.8 times the measured one, though two of LaLuO₃ had a third too little. So a rise in κ that comes from adding either may not be real.", "density_g_per_cm3": {"mean": 4.922, "standard_error": 0.037, "cells": 6}, "youngs_modulus_gpa": {"mean": 100.517, "standard_error": 1.601, "cells": 6}, "refractive_index": {"mean": 2.003, "standard_error": 0.011, "cells": 4}, "static_dielectric_constant": {"mean": 17.775, "standard_error": 0.469, "cells": 4}, "tauc_gap_ev": {"mean": 3.97, "standard_error": 0.056, "cells": 4}, "mean_coordination": {"mean": 5.312, "standard_error": 0.037, "cells": 6}, "mean_bond_length_angstrom": {"mean": 2.223, "standard_error": 0.003, "cells": 6}, "formation_energy_ev_per_atom": {"mean": -3.024, "standard_error": 0.01, "cells": 6}, "reuss_lower_bound_on_youngs_modulus_gpa": 86.743, "neighbours": {"Al": {"N": {"number": 1.133, "median_distance_angstrom": 1.847}, "O": {"number": 2.933, "median_distance_angstrom": 1.788}}, "La": {"N": {"number": 1.157, "median_distance_angstrom": 2.554}, "O": {"number": 5.617, "median_distance_angstrom": 2.511}}, "N": {"Al": {"number": 2.25, "median_distance_angstrom": 1.847}, "La": {"number": 1.956, "median_distance_angstrom": 2.554}}, "O": {"Al": {"number": 1.451, "median_distance_angstrom": 1.788}, "La": {"number": 2.366, "median_distance_angstrom": 2.511}}}, "spectrum": {"note": "Near and below the gap it includes the defect states that so fast a quench leaves.", "photon_energy_ev": [3.0, 3.5, 4.0, 4.5, 5.0, 5.5, 6.0, 6.5, 7.0], "epsilon_2": [0.0, 0.004, 0.035, 0.237, 0.628, 1.216, 1.857, 2.472, 3.206]}, "notes_on_the_results": {"remarks": ["HSE06's highest filled and lowest empty levels at Γ, which may be a defect's, lie 3.71, 3.66, 3.41, 3.36 eV apart in the cells. It puts the six levels on each side of the gap 0.97 eV further apart, on average, than r²SCAN does.", "Tauc's line is fitted to the cells' mean r²SCAN spectrum of independent electrons, raised by that much, where α is 30,000 to 200,000 cm⁻¹. α first reaches 10,000 cm⁻¹ at 4.25 eV and 100,000 cm⁻¹ at 5.25 eV.", "The cells' own indices are 2.025, 2.016, 1.974, 1.998, and those cells' mean density is 4.898 g/cm³."]}, "run_times": ["melt and quench on the learned potential PET-MAD-S 1.6 (with VASP's single points, to correct its pressure), 6 runs (97 to 104 atoms): 8,127 to 8,889 s each on 4 vCPUs (AMD EPYC).", "r²SCAN+rVV10 relaxation in VASP, 6 runs (97 to 104 atoms): 330 to 953 s each on 16 vCPUs (AMD EPYC, Intel Xeon).", "r²SCAN response to a field in VASP, 4 runs (97 to 104 atoms): 1,661 to 3,128 s each on 16 vCPUs (AMD EPYC, Intel Xeon).", "r²SCAN+rVV10 force constants in VASP, 4 runs (97 to 104 atoms): 746 to 1,619 s each on 16 vCPUs (AMD EPYC, Intel Xeon).", "r²SCAN+rVV10 elastic constants in VASP, 6 runs (97 to 104 atoms): 983 to 2,193 s each on 16 vCPUs (AMD EPYC, Intel Xeon).", "HSE06 levels in VASP, 4 runs (97 to 104 atoms): 341 to 421 s each on 16 vCPUs (AMD EPYC, Intel Xeon).", "r²SCAN optical spectrum in VASP, 4 runs (97 to 104 atoms): 833 to 1,389 s each on 16 vCPUs (AMD EPYC, Intel Xeon)."]}